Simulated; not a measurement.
{"property": "adsorption energy", "adsorbate": "O3", "adsorbate_name": "ozone", "adsorbate_formula": "O3", "surface": "bare NiAl(110)", "series": ["Adsorption of oxidants on bare NiAl(110), changing the oxidant", "Adsorption of O3 on bare silicides and aluminides, changing the compound"], "definition": "The energy of the slab with one adsorbate, less those of the relaxed clean slab and the free adsorbate, so that a negative one means binding. It has no zero-point, thermal or spin–orbit term.", "method": "Plane-wave PAW DFT, with a dipole correction and Gaussian smearing of 0.2 eV, extrapolated to none. r²SCAN+rVV10 relaxed the slabs at a cutoff of 570 eV with a shifted 2×2 mesh, and their energies are single points with a Γ-centred 3×3 mesh. rev-vdW-DF2 and vdW-DF2 each relaxed the lowest structure and its references again, with no search of its own (so a looser form may be lower in it) and with the slab scaled to its own lattice, at 510 eV (570 for vdW-DF2). The free adsorbate is in a box, at Γ with 0.01 eV of smearing. The DFT code's cutoffs are the middle of a smooth edge, and its single points have its search for lower electronic states. The slab's runs have no spin.", "slab": "The slab was cut from the bulk crystal, with 4 atomic layers. The lowest 2 are held at the bulk's places. Its cell has 32 Ni and 32 Al, and one adsorbate on one side, which is 1.08 per nm².", "search": "The learned potential PET-MAD with D3 and another learned potential proposed poses from 208 starts and 24 further moves. DFT took a few steps in 13 trials, and went on to relax 5. The search was for the whole molecule, and didn't look for its reactions, whose products may lie much lower. Starts were put in contact, so a barrier may lie between the gas and a structure here.", "known_errors": "Against 16 measured energies of NH₃ and small organic molecules on Cu, Ag, Au and Pt, r²SCAN+rVV10 failed our check. It missed them by 0.22 eV on average (31% of their mean), always binding too strongly, and changes between like cases by 0.22 eV (42%). The other methods' errors in the energies were 11% in rev-vdW-DF2, 34% in vdW-DF2 and 55% in RPBE (4 cases). Against the RPA on its own structures, on Cu, Ru, Mo and TiN, r²SCAN+rVV10 bound molecules more strongly by 0.42 eV on average (44%, in 38 cases), and atoms and radicals by 0.45 eV (12%, in 17). rev-vdW-DF2 did so by 21% and 13%. In 70 random cases, two searches that were at least as thorough as this one differed by over 0.05 eV in five (by up to 1.2 eV, or about 50%), and in a sixth only one of them found a minimum with the molecule whole. So a lower structure is missed in a few per cent or more. In 25 cases, 1.3 to 2 times the area moved the energy by 0.02 eV on average (1%), and 0.19 at most. On ten metallic faces two more held layers moved CO's and O's energies by 0.06 eV on average (2%), and by 0.13 at most.", "adsorption_energy_eV": {"r²SCAN+rVV10": -4.24, "rev-vdW-DF2": null, "vdW-DF2": null}, "why_null": {"rev-vdW-DF2": "It didn't keep this form in that functional. It is split into 3 × O (bonded to the surface's Al and Ni). Within the adsorbate 2 O–O bonds opened.", "vdW-DF2": "It didn't keep this form in that functional. It is split into 3 × O (bonded to the surface's Al and Ni). Within the adsorbate 2 O–O bonds opened. Within the slab 7 Al–Ni and 1 Al–Al bonds opened."}, "lower_product_from_another_start": {"about": "So in r²SCAN+rVV10 the whole adsorbate is at best metastable. The barrier to this wasn't calculated and may be high, and other products may lie lower.", "binding": "It is split into 3 × O (bonded to the surface's Al and Ni). Within the adsorbate 2 O–O bonds opened.", "energy_from_the_same_zero_eV": {"r²SCAN+rVV10": -12.0, "rev-vdW-DF2": -11.26, "vdW-DF2": -12.01}}, "log10_of_the_desorption_rate_per_s": {"about": "Only an estimate, which takes the binding energy for the barrier. Its prefactor of 1e16 per second is assumed, and could be off by two or three powers of ten. Each 0.1 eV of error in the energy is about another, and r²SCAN+rVV10 mostly binds too strongly, so the true rate is probably higher. A reaction may come first.", "150 °C": {"r²SCAN+rVV10": -34}, "300 °C": {"r²SCAN+rVV10": -21}}, "in_r²SCAN+rVV10": {"geometry": {"about": "A bond here is a distance within 0.4 Å of the sum of two covalent radii, or 0.3 Å with H.", "binding": "2 of its O are each bonded to 1 Al and 1 Ni of the surface.", "bonds_to_the_surface": {"adsorbate O (which had bonds to 1 O) to surface Al": {"ang": [1.87, 1.87], "bond_index_ICOBI": [0.52, 0.52]}, "adsorbate O (which had bonds to 1 O) to surface Ni": {"ang": [1.97, 1.97], "bond_index_ICOBI": [0.21, 0.21]}}, "height_of_its_lowest_O_over_the_outermost_Al_and_Ni_ang": 1.42, "its_most_changed_bonds_free_and_adsorbed_ang": {"O–O": [[1.257, 1.472], [1.257, 1.467]]}, "largest_move_in_the_slab_but_for_H_ang": {"Ni": 0.21}, "shortest_distance_to_its_periodic_images_ang": 7.53}, "parts_of_the_energy_eV": {"straining_the_slab": 0.32, "straining_the_adsorbate": 1.67, "joining_the_two_in_those_shapes": -6.23}, "rVV10's_term_within_the_whole_eV": -0.22, "bader_charges_e": {"net_on_the_adsorbate's_atoms": -1.7, "at_its_closest_bonds_before_and_after": {"surface Al": [1.51, 1.86], "adsorbate O (which had bonds to 1 O)": [-0.12, -0.82], "surface Ni": [-1.81, -1.39]}}, "dipole_of_the_free_adsorbate_debye": 0.65, "work_function_clean_and_covered_eV": [4.87, 5.11], "d_band_centre_of_the_clean_site_from_the_fermi_level_eV": {"Ni": -1.65}, "vibrations": {"about": "Harmonic and unscaled. The slab is fixed but for atoms bonded to the adsorbate (unless 6.5 or more times as heavy as their partner), so some modes are partly the slab's. The zero-point change is with all of it fixed. The adsorbed list has only modes with over 12% of their kinetic energy on the adsorbate. Modes against the surface are rough, and those under 100 cm⁻¹ aren't listed.", "free_per_cm": [1244, 1152, 749], "adsorbed_per_cm": [758, 535, 521, 511, 424, 358, 307, 260, 244, 239, 180, 166, 157, 145, 133, 127], "change_of_zero_point_energy_on_adsorption_eV": 0.02}, "other_relaxed_structures": [{"binding": "2 of its O are each bonded to 1 Al of the surface; 1 of its O is bonded to 1 Ni of the surface.", "closest_bonds": ["adsorbate O (which had bonds to 1 O) to surface Al, 1.81 Å", "adsorbate O (which had bonds to 1 O) to surface Al, 1.81 Å"], "energy_from_the_same_zero_eV": -3.61}], "structure": {"about": "In Å, from the slab's nearest atom, with z along the outward normal.", "cell_ang": [[11.43, 0.0, 0.0], [-5.715, 8.082, 0.0], [0.0, 0.0, 23.0]], "adsorbate": ["O -0.76 2.91 1.24", "O 0.03 2.02 2.09", "O 0.83 1.13 1.24"], "nearest_atoms_of_the_slab": ["Al 0.00 0.00 0.00", "Al 0.07 4.04 0.00", "Ni 1.67 2.04 -0.29", "Ni -1.61 2.00 -0.29", "Al 2.98 -0.05 -0.13", "Al -2.92 4.09 -0.13", "Ni 1.44 -1.97 -0.31", "Ni -1.38 6.02 -0.31", "Al 0.03 2.02 -2.13", "Ni 1.46 0.01 -2.15", "Ni -1.39 4.03 -2.15", "Al 2.95 4.06 -0.08", "Al -2.88 -0.02 -0.08"]}}, "orbital_levels_from_the_vacuum_eV": {"about": "An empty level within 1.2 eV of the vacuum is left out.", "r²SCAN+rVV10": {"free_adsorbate": {"highest_filled": -8.2, "lowest_empty": -6.0}}}, "runs_below": "They are those on the slab with its adsorbate, and any that ran out of memory. The references' had like inputs, and are left out with their warnings. The first steps were stopped after six on purpose, which the DFT code can call a failure.", "run_times": ["relaxations with a learned potential, and not DFT (67 atoms): 21 s on one shared H100.", "search for poses with the learned potential PET-MAD-S 1.6.0 and D3 (67 atoms): 424 s on 16 vCPUs (AMD EPYC).", "r²SCAN+rVV10 first steps from several poses in the DFT code, 5 runs (67 atoms): 73 to 705 s each on 8 vCPUs (AMD EPYC, Intel Xeon).", "r²SCAN+rVV10 relaxation (67 atoms): 84 s on 8 vCPUs (AMD EPYC).", "r²SCAN+rVV10 forces at displaced structures, for vibrations, in the DFT code (67 atoms): 1,105 s on 8 vCPUs (AMD EPYC).", "r²SCAN+rVV10 single point, 3 runs (67 atoms): 197 to 320 s each on 8 vCPUs (AMD EPYC, Intel Xeon).", "rev-vdW-DF2 relaxation, 2 runs (67 atoms): 77 to 1,053 s each on 8 vCPUs (Intel Xeon).", "rev-vdW-DF2 single point, 2 runs (67 atoms): 39 to 84 s each on 8 vCPUs (AMD EPYC, Intel Xeon).", "vdW-DF2 relaxation, 2 runs (67 atoms): 102 to 429 s each on 8 vCPUs (AMD EPYC, Intel Xeon).", "vdW-DF2 single point, 2 runs (67 atoms): 59 to 132 s each on 8 vCPUs (AMD EPYC, Intel Xeon)."]}